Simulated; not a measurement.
{"formula": "GaAlN2", "space_group": "P-4m2", "property": "electronic permittivity and Born charges", "method": {"name": "HSE06 perturbation theory, with the ions held, on the structure from r²SCAN", "program": "dft", "known_error": "In our tests of HSE06 on 19 crystals without moments, the electronic permittivity was typically 2% from the measured one, and at worst 35% too low."}, "notes": ["The indices and the reflectance, at normal incidence, hold well below the gap and above the vibrations, and the polarisability is by Clausius and Mossotti's relation. A single permittivity is a mean over directions, and the single index and the reflectance follow from the mean electronic permittivity. The principal indices are listed lowest first, and the birefringence is their spread.", "Tensors have x along a and y in the plane of a and b, and a Born tensor is that of the atom at its site's listed position, with a row for each direction of the field.", "The structure's stability wasn't tested in HSE06.", "The remaining notes are on the crystal's structure and ground state.", "The gap in r²SCAN is typically 20 to 30% too narrow, by our tests."], "caution": "The crystal's structure or ground state is in some doubt; see the notes after the results.", "values": {"electronic_permittivity": 4.66, "refractive_index": 2.16, "principal_refractive_indices": [2.156, 2.159, 2.159], "birefringence": 0.004, "reflectance_below_the_gap": 0.134, "electronic_polarisability_Å3_per_formula_unit": 5.71, "electronic_permittivity_tensor": [[4.66, 0, 0], [0, 4.66, 0], [0, 0, 4.65]], "born_charges_e": [{"site": "Ga", "mean": 2.61, "tensor": [[2.66, 0, 0], [0, 2.66, 0], [0, 0, 2.53]]}, {"site": "Al", "mean": 2.59, "tensor": [[2.53, 0, 0], [0, 2.53, 0], [0, 0, 2.7]]}, {"site": "N", "mean": -2.6, "tensor": [[-2.5, 0, 0], [0, -2.69, 0], [0, 0, -2.61]]}]}, "measured": ["Measured on Al0.5Ga0.5N (alloy, P63mc): electronic permittivity 4.4 (film, in the basal plane, infrared ellipsometry)."], "structure": {"cell": {"a": 3.139, "c": 4.423}, "sites": [["Ga", "1a", 0, 0, 0], ["Al", "1c", 0.5, 0.5, 0.5], ["N", "2g", 0, 0.5, 0.2609]], "relaxed_in": "r²SCAN", "starting_structure": "a calculated one from the Open Quantum Materials Database"}, "ground_state": {"method": "r²SCAN", "program": "dft", "energy_above_hull_meV_per_atom": 16, "magnetic_order": "none"}, "notes_on_the_results": {"notes": ["The remaining notes are on the crystal's structure and ground state.", "Another structure of this formula, one from the Materials Project in space group P3m1, lies 8 meV per atom below the crystal."]}, "run_times": {"this_property": ["HSE06 single point (4 atoms, 64 k-points): 5 s on 16 vCPUs (AMD EPYC).", "HSE06 DFPT permittivity and Born charges with their ground state (4 atoms, 64 k-points, 64-point k-mesh for the field's response in a reduced basis, 768-point k-mesh for the sum of the electric susceptibility, 4×4×4 k-mesh for the exact exchange in that response): 3.1 min on 16 vCPUs (AMD EPYC).", "Together these used 51 vCPU-minutes."]}}